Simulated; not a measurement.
{"formula": "NaTlS2O7", "space_group": "P-1", "property": "spin–orbit splittings at the band edges", "method": {"name": "r²SCAN with spin–orbit coupling", "program": "dft", "known_error": "In our tests on 11 semiconductors with no atom heavier than tellurium, r²SCAN's split-off energies were typically 5% under the measured ones (in Carrier and Wei, arXiv:cond-mat/0403409), while its gaps are usually too narrow, and its spin splittings have had only one test against measurement (Sakano et al., arXiv:1205.3005)."}, "notes": ["The bands, and so the gap, were made self-consistent with spin–orbit coupling, with no atom moved.", "The crystal has an inversion, which with time reversal keeps every level twofold, so no band's spins are split.", "Coordinates of k are in the reciprocal axes of the conventional cell.", "The remaining notes are on the crystal's structure and ground state.", "The gap in r²SCAN is typically 20 to 30% too narrow, by our tests.", "With spin–orbit coupling a gap in r²SCAN is usually too narrow, so it needn't be nearer the real one than the gap without."], "values": {"r²SCAN_gap_without_the_coupling_eV": 5.46, "r²SCAN_gap_with_the_coupling_eV": 5.16, "valence_top_at": "near k = (0.37, −0.08, 0.25)", "conduction_bottom_at": "zone-boundary point k = (0.5, −0.5, 0)", "valence_spin_splitting_meV": 0, "valence_spin_splitting_coefficient_α_eV_Å": 0, "conduction_spin_splitting_meV": 0, "conduction_spin_splitting_coefficient_α_eV_Å": 0}, "structure": {"cell": {"a": 5.955, "b": 7.274, "c": 7.587, "alpha": 100.46, "beta": 90.82, "gamma": 93.68}, "sites": [["Na", "2i", 0.2014, 0.1458, 0.3981], ["Tl", "2i", 0.2211, 0.2836, 0.9268], ["S", "2i", 0.2806, 0.6723, 0.4167], ["S", "2i", 0.2957, 0.7844, 0.8058], ["O", "2i", 0.0963, 0.8902, 0.8074], ["O", "2i", 0.1104, 0.8068, 0.4092], ["O", "2i", 0.2251, 0.4878, 0.3135], ["O", "2i", 0.2721, 0.6253, 0.6222], ["O", "2i", 0.2974, 0.6683, 0.9421], ["O", "2i", 0.4931, 0.25, 0.6027], ["O", "2i", 0.4958, 0.1046, 0.2042]], "relaxed_in": "r²SCAN", "starting_structure": "a guess, made by putting other elements into another crystal's structure, and relaxing or resizing it with learned potentials"}, "ground_state": {"method": "r²SCAN", "program": "dft", "energy_above_hull_meV_per_atom": 0, "magnetic_order": "none"}, "notes_on_the_results": {"notes": ["Without the coupling, neither edge is a threefold level that lies clear of the other bands, so no split-off energy is given."]}, "run_times": {"this_property": ["r²SCAN+SOC single point with band energies (22 atoms, 36 k-points, with a search for the band edges over many further k-points): 56 s on 16 vCPUs (Intel Xeon)."]}}